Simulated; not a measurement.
{"formula": "Ag2SnF6", "space_group": "P2_1/c", "property": "relaxed structure and formation energy", "method": {"name": "r²SCAN", "program": "dft", "known_error": "On oxides and halides in our tests, it missed measured formation enthalpies by 0.07 eV per atom and volumes by 1% on average. Its competing phases and elements may have used any of our builds. Put on one zero, their energies agreed within 0.13 meV per atom in nine of ten, but about one magnetic run in fifty ended in another state."}, "notes": ["The values with spin–orbit coupling rest on a further run, with no atom moved. All the others leave it out.", "The hull is built from a list of measured and predicted phases of these elements, in the same method. Most of those were relaxed by a learned potential and then loosely by DFT, which in a few left the potential's cell as it was.", "In our tests the cohesive energies of 22 transition metals missed by 0.4 eV per atom on average, and a compound carries its elements' errors in proportion.", "A label such as F1 counts that element's sites, in the structure's order.", "The formation energy is relative to fcc Ag, grey Sn and F₂ molecules.", "r²SCAN puts Cu's and Ag's filled d levels too high, so such a compound's gap is typically 1 to 2 eV too narrow, and can close."], "caution": "Some of these results are doubtful; see the notes after them.", "structure": {"cell": {"a": 5.935, "b": 5.987, "c": 9.616, "beta": 119.24}, "sites": [["Ag", "4e", 0.3228, 0.0716, 0.7737], ["Sn", "2a", 0, 0, 0], ["F", "4e", 0.0395, 0.0977, 0.2067], ["F", "4e", 0.2439, 0.7502, 0.1053], ["F", "4e", 0.3043, 0.1836, 0.0414]], "relaxed_in": "r²SCAN", "before_relaxation": {"source": "a calculated one from the Open Quantum Materials Database", "space_group": "P2_1/c", "cell": {"a": 5.545, "b": 5.661, "c": 9.268, "beta": 120.65}, "sites": [["Ag", "4e", 0.2963, 0.0544, 0.7562], ["Sn", "2a", 0, 0, 0], ["F", "4e", 0.1401, 0.0222, 0.2444], ["F", "4e", 0.2331, 0.7116, 0.0429], ["F", "4e", 0.3261, 0.1958, 0.0336]]}}, "values": {"formation_energy_eV_per_atom": -2.045, "energy_above_hull_meV_per_atom": 23, "cohesive_energy_eV_per_atom": 3.63, "band_gap_eV": 2.04, "gap_is_direct": false, "least_direct_gap_eV": 2.1, "density_g_per_cm3": 5.0, "volume_Å3_per_atom": 16.56, "magnetic_order": "none", "formation_energy_with_spin_orbit_eV_per_atom": -2.039, "band_gap_with_spin_orbit_eV": 1.95, "least_direct_gap_with_spin_orbit_eV": 2.02, "dimensions_of_bonding": 3, "is_polar": false, "nearest_neighbours_Å": {"Sn–F": 1.97, "Ag–F": 2.41}, "neighbours": {"Ag": "7 F at 2.41 to 2.71 Å", "Sn": "6 F (2 at 1.97 and 4 at 1.98 Å) [SnF₆ octahedron]", "F1": "1 Sn at 1.97 Å and 2 Ag at 2.47 Å", "F2": "1 Sn at 1.98 Å and 2 Ag at 2.41 and 2.49 Å", "F3": "1 Sn at 1.98 Å and 3 Ag (1 at 2.56, 1 at 2.63 and 1 at 2.71 Å)"}, "shortest_distances_of_other_pairs_Å": {"Ag–Sn": 3.5, "Ag–Ag": 3.81}, "lowest_mixture_of_other_formulas": [{"formula": "Ag3SnF7", "space_group": "Cm", "share_of_atoms": 0.611, "formation_energy_eV_per_atom": -1.872, "structure_is_from": "Alexandria"}, {"formula": "AgSnF5", "space_group": "C2/m", "share_of_atoms": 0.389, "formation_energy_eV_per_atom": -2.268, "structure_is_from": "our own calculations"}], "energy_above_that_mixture_meV_per_atom": -19}, "notes_on_the_results": {"notes": ["DFT reaches this structure both by itself and after a learned potential has taken the relaxation's first steps. No distortion of lower symmetry was looked for, except any that an order of spins or orbitals brings, so the crystal may be unstable against one.", "The crystal's relaxation moved far from the starting structure.", "Through its 7 F, Ag shares edges with 3 Ag and 3 Sn, and corners with 4 Ag and 1 Sn. Through its 6 F, Sn shares edges with 6 Ag, and corners with 2 Ag.", "The crystal lies 23 meV per atom above another structure of this formula, one from our own calculations in space group C2/m. That structure has a formation energy of −2.068 eV per atom and 15.3 Å³ per atom, and is listed with 9 atoms in its primitive cell. On its own mesh of k-points, that structure's gap is 1.6 eV in r²SCAN.", "No moments survive from a start with parallel spins.", "The band gap is indirect, from the zone-boundary point k = (0.5, 0, 0) to Γ. The least direct gap lies at Γ. Here k is in the reciprocal axes of the conventional cell."]}, "run_times": {"relaxation_and_ground_state": ["The learned potential PET-MAD, first guess at the structure, which DFT may not use (18 atoms): 17 s on 4 vCPUs (AMD EPYC).", "r²SCAN single point, 3 runs (18 atoms): from 10 s (24 k-points) to 23 s (36 k-points, spin-polarised) on 4 vCPUs (AMD EPYC), summing to 50 s.", "r²SCAN relaxation, 3 runs (18 atoms): from 11 s (24 k-points, 6 steps) to 13 s (150 k-points, 2 steps) on 16 vCPUs (AMD EPYC), summing to 36 s.", "r²SCAN relaxation (18 atoms, 24 k-points, 7 steps): 26 s on 4 vCPUs (AMD EPYC).", "r²SCAN single point with band energies (18 atoms, 36 k-points, bands at 92 k-points): 12 s on 16 vCPUs (AMD EPYC).", "r²SCAN single point with band energies (18 atoms, 36 k-points, bands at 21 k-points): 19 s on 4 vCPUs (AMD EPYC).", "r²SCAN+SOC single point with band energies (18 atoms, 24 k-points, bands at 14 k-points): 13 s on 16 vCPUs (AMD EPYC).", "Together these used 24 vCPU-minutes."]}}